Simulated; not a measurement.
{"formula": "V2CrFe", "space_group": "P4/mmm", "property": "magnetic ordering temperature, exchange couplings and magnons", "method": {"name": "r²SCAN linear response, with a classical Monte Carlo", "program": "The DFT code and UppASD 6.0.2"}, "notes": ["The spins are turned slightly, with all the electrons free to relax, and the energy is mapped on E = −Σ J e·e over pairs of unit vectors, so a positive J favours parallel spins.", "The Curie–Weiss temperature is much rougher than an ordering temperature, and can have the wrong sign where couplings compete.", "A coupling's neighbours are the number of such pairs that an atom of its first site has, on average.", "The remaining notes are on the crystal's structure and ground state.", "r²SCAN can give a metal moments that are too large, or that the real one lacks, and can choose the wrong order."], "caution": "Some of these results are doubtful; see the notes after them.", "values": {"curie_temperature_K": 1810, "mean_field_temperature_K": 2530, "curie_weiss_temperature_K": -5970, "model_keeps_the_order": true, "magnon_bandwidth_meV": 849, "spin_wave_stiffness_meV_Å2": 9320, "exchange_stiffness_pJ_per_m": 38, "mean_spins_with_what_they_induce_μB": {"V": 1.61, "Cr": 1.8, "Fe": 1.95}, "chief_couplings": [{"pair": "V–Cr", "distance_Å": 2.54, "neighbours": 4, "spins": "opposed", "J_meV": -123.8}, {"pair": "V–Fe", "distance_Å": 2.54, "neighbours": 4, "spins": "opposed", "J_meV": -86.6}, {"pair": "V–Fe", "distance_Å": 4.86, "neighbours": 8, "spins": "opposed", "J_meV": -9.6}, {"pair": "V–V", "distance_Å": 2.92, "neighbours": 4, "spins": "parallel", "J_meV": -38.7}, {"pair": "V–V", "distance_Å": 2.96, "neighbours": 2, "spins": "parallel", "J_meV": -35.0}, {"pair": "V–V", "distance_Å": 4.16, "neighbours": 8, "spins": "parallel", "J_meV": -12.6}, {"pair": "Cr–Fe", "distance_Å": 2.92, "neighbours": 4, "spins": "parallel", "J_meV": -21.1}, {"pair": "Cr–Fe", "distance_Å": 4.16, "neighbours": 8, "spins": "parallel", "J_meV": -17.6}, {"pair": "Cr–Cr", "distance_Å": 2.96, "neighbours": 2, "spins": "parallel", "J_meV": -33.2}, {"pair": "Fe–Fe", "distance_Å": 4.14, "neighbours": 4, "spins": "parallel", "J_meV": -19.0}]}, "structure": {"cell": {"a": 4.136, "c": 2.962}, "sites": [["V", "2e", 0, 0.5, 0.5], ["Cr", "1a", 0, 0, 0], ["Fe", "1c", 0.5, 0.5, 0]], "relaxed_in": "r²SCAN", "starting_structure": "a calculated one from the Open Quantum Materials Database"}, "ground_state": {"method": "r²SCAN", "program": "dft", "energy_above_hull_meV_per_atom": 0, "magnetic_order": "ferrimagnetic"}, "notes_on_the_results": {"notes": ["In this calculation it is a metal.", "All of one atom's couplings add up to: V +625, Cr +775, Fe +547 meV. In such a sum each counts as positive where it favours this order. The model fades them out between 12 and 24 Å, and each sum is of the faded ones, though the chief couplings are given whole. In the model, parallel spins lie 1100 meV per spin above this order, with the structure held.", "In the model this order is stable against every small turn, so no spiral, canting or other order lies lower.", "Couplings that oppose this order cancel 44% of those that favour it. The Monte Carlo's figure is sensitive to errors in that share. In a ferrimagnet the Curie–Weiss temperature describes only the susceptibility far above the transition, and says little about the transition itself.", "The magnons are from linear spin-wave theory without anisotropy. Their stiffness is the geometric mean of three principal values that run from 8200 to 10000 meV Å². The higher magnons would be broadened by the electrons' spin flips.", "The response is on a k-mesh of 1,728 points, with a smearing of 0.1 eV.", "A metal's distant couplings converge slowly. In our test on 142 metals of up to 16 atoms, by the force theorem, a k-mesh 1.5 times as fine, with the couplings faded out by 36 Å, changed the mean-field temperature by a median 1%. It changed those stiffnesses and magnon speeds that we would give as values by a median 3%, and one in ten by over 14%, and it reversed the order's stability against small turns in 9 of the metals."]}, "run_times": {"this_property": ["r²SCAN single point (4 atoms, 300 k-points, spin-polarised, light settings): 5 s on 4 vCPUs (AMD EPYC).", "r²SCAN single point with exchange couplings (4 atoms, 1,728 k-points, spin-polarised): 6.0 min on 4 vCPUs (Intel Xeon).", "UppASD, classical Heisenberg Monte Carlo temperature scan with the model's ground state and spin waves (4 spins and 9,208 couplings per cell, supercells of some thousands of spins): 18 min on 4 vCPUs (AMD EPYC).", "Together these used 97 vCPU-minutes."]}}